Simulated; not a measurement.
{"formula": "BaIn4Se7", "space_group": "Pmn2_1", "property": "effective masses", "method": {"name": "r²SCAN+rVV10 without spin–orbit coupling or phonons, as the bare bands' conductivity masses, averaged over each edge's carriers at 300 K", "program": "The DFT code and BoltzTraP2 26.3.1", "known_error": "In our tests against HSE06 with spin–orbit coupling, r²SCAN's mean masses were 8% off for the electrons of 12 semiconductors and 13% off for the holes of nine, which were mostly too light."}, "notes": ["A carrier's mass is the harmonic mean over directions.", "The distance to the next band is the least at one k-point, among the states within 0.1 eV of the edge.", "Spin–orbit coupling on its heavy atoms can change the masses markedly.", "Coordinates of k are in the reciprocal axes of the conventional cell.", "The remaining notes are on the crystal's structure and ground state.", "The gap in r²SCAN+rVV10 is typically 20 to 30% too narrow, by our tests."], "structure": {"cell": {"a": 16.298, "b": 6.844, "c": 6.39}, "sites": [["Ba", "2a", 0, 0.1301, 0], ["In", "4b", 0.1191, 0.6643, 0.3663], ["In", "4b", 0.2485, 0.1834, 0.3778], ["Se", "2a", 0, 0.8841, 0.4856], ["Se", "4b", 0.1052, 0.3043, 0.4721], ["Se", "4b", 0.1078, 0.694, 0.9623], ["Se", "4b", 0.2357, 0.1926, 0.9638]], "relaxed_in": "r²SCAN+rVV10", "starting_structure": "a calculated one from the Alexandria database"}, "values": {"electron_mass_mₑ": 0.21, "electron_masses_by_direction_mₑ": {"along a": 0.16, "along b": 0.22, "along c": 0.27}, "electron_density_of_states_mass_mₑ": 0.2, "effective_density_of_conduction_states_at_300_K_per_cm3": 2.2e+18, "conduction_bottom_at": "Γ", "distance_to_the_next_conduction_band_eV": 0.25, "hole_mass_mₑ": 1.1, "hole_masses_by_direction_mₑ": {"along b": 0.43, "along c": 4.4, "along a": 4.7}, "hole_density_of_states_mass_mₑ": 2.3, "effective_density_of_valence_states_at_300_K_per_cm3": 8.6e+19, "valence_top_at": "near k = (0.33, 0, 0)", "distance_to_the_next_valence_band_eV": 0.0}, "ground_state": {"method": "r²SCAN+rVV10", "program": "dft", "energy_above_hull_meV_per_atom": 34, "magnetic_order": "none"}, "run_times": {"this_property": ["r²SCAN+rVV10 single point with band energies, 6 runs (24 atoms, 18 k-points): from 27 s (bands at 24 k-points) to 4.3 min (bands at 320 k-points) on 16 vCPUs (AMD EPYC), summing to 16 min.", "r²SCAN+rVV10 single point with band energies (24 atoms, 18 k-points, bands at 1 k-point): 30 s on 4 vCPUs (AMD EPYC).", "BoltzTraP2, band interpolation and Boltzmann transport (24 atoms, 8 bands, 610 irreducible k-points): 7 s on 4 vCPUs (AMD EPYC).", "Together these used 4.2 vCPU-hours."]}}